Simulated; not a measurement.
{"formula": "LiAgCeCl6", "space_group": "P-31c", "property": "band gap", "method": {"name": "HSE06, without phonons or spin–orbit coupling, but for the values that name the coupling", "program": "dft", "known_error": "In our three tests on gaps that end in an empty f level, HSE06 without spin–orbit coupling lay 0 to 1.1 eV above the measured optical gap."}, "notes": ["The change that spin–orbit coupling makes to the gap is from HSE06 made self-consistent with it."], "values": {"band_gap_eV": 2.2, "gap_type": "direct", "valence_top_at": "M", "conduction_bottom_at": "M", "least_direct_gap_eV": 2.2, "band_gap_with_spin_orbit_eV": 2.04, "least_direct_gap_with_spin_orbit_eV": 2.04}, "structure": {"cell": {"a": 6.528, "c": 11.896}, "sites": [["Li", "2c", "1/3", "2/3", 0.25], ["Ag", "2b", 0, 0, 0], ["Ce", "2d", "2/3", "1/3", 0.25], ["Cl", "12i", 0.0095, 0.3491, 0.1268]], "relaxed_in": "r²SCAN+rVV10", "starting_structure": "a calculated one from the Alexandria database"}, "ground_state": {"method": "r²SCAN+rVV10", "program": "dft", "energy_above_hull_meV_per_atom": 9, "band_gap_eV": 0.93, "magnetic_order": "none"}, "notes_on_the_results": {"notes": ["The conduction bands are as low at A, to within 0.01 eV."]}, "run_times": {"this_property": ["HSE06 single point with band energies, 2 runs (18 atoms, bands at 3 k-points): 74 s (12 k-points) and 2.9 min (48 k-points) on 16 vCPUs (Intel Xeon).", "r²SCAN+SOC single point with band energies (18 atoms, 48 k-points, with a search for the band edges over many further k-points): 13 s on 16 vCPUs (Intel Xeon).", "HSE06+SOC single point with band energies (18 atoms, 12 k-points, bands at 1 k-point): 4.7 min on 32 vCPUs (Intel Xeon).", "r²SCAN single point, 2 runs (18 atoms): 8 s (32 k-points) and 16 s (144 k-points) on 4 vCPUs (AMD EPYC).", "r²SCAN single point with band energies (18 atoms, 75 k-points, bands at 52 k-points): 15 s on 16 vCPUs (Intel Xeon).", "r²SCAN single point with band energies (18 atoms, 75 k-points, bands at 12 k-points): 11 s on 4 vCPUs (AMD EPYC).", "Together these used 3.8 vCPU-hours."]}}